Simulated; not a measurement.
{"formula": "Ti2Co2Pt", "space_group": "Cmcm", "property": "plasma frequency and Fermi velocity", "method": {"name": "r²SCAN", "program": "The DFT code and BoltzTraP2 26.3.1", "known_error": "In our tests on 28 metals, its plasma frequencies missed the measured ones by 13% in the median and were mostly too high, most of all in the magnets Fe and FeSn, at 1.7 and 2.6 times the measured."}, "notes": ["BoltzTraP2 interpolated the bands from 920 irreducible k-points. The sums over the Fermi surface are at 300 K, without spin–orbit coupling. The plasma frequency is Drude's, unscreened. All electrons are taken to have one mean free path λ, which isn't calculated. Correlations that make electrons heavier are left out.", "These are the figures of the magnetic order that is given, and can change much with that order.", "The remaining notes are on the crystal's structure and ground state.", "r²SCAN puts the magnetic metals Cr, Fe and Co too low in energy beside many of their compounds, so one that has been made can seem unstable, most of all where that element is among its competing phases.", "r²SCAN can give a metal moments that are too large, or that the real one lacks, and can choose the wrong order."], "structure": {"cell": {"a": 13.657, "b": 4.575, "c": 4.343}, "sites": [["Ti", "8g", 0.1171, 0.2194, 0.25], ["Co", "8g", 0.2054, 0.6743, 0.25], ["Pt", "4c", 0, 0.7169, 0.25]], "relaxed_in": "r²SCAN", "starting_structure": "a calculated one, made by putting other elements into a structure from the Materials Project or the Crystallography Open Database and relaxing it with the learned potential PET-OMat"}, "values": {"plasma_frequency_eV": 3.07, "rms_fermi_velocity_1e5_m_per_s": 3.45, "resistivity_times_mean_free_path_1e-16_ohm_m2": 20.2, "lowest_plasma_frequency_eV": 1.07, "highest_plasma_frequency_eV": 3.88, "resistivity_times_mean_free_path_along_best_axis_1e-16_ohm_m2": 12.7, "resistivity_times_mean_free_path_along_worst_axis_1e-16_ohm_m2": 119}, "ground_state": {"method": "r²SCAN", "program": "dft", "energy_above_hull_meV_per_atom": 54, "magnetic_order": "antiferromagnetic"}, "notes_on_the_results": {"notes": ["The plasma frequency is 3.88 eV along b, 3.48 along c and 1.07 along a, with a root mean square of 3.07. On their own k-mesh, these sums have 0.41 states per eV and atom at the Fermi level.", "The resistivity times λ is 12.7 × 10⁻¹⁶ Ω m² along b, 16.3 along c and 119 along a, with a harmonic mean of 20.2."]}, "run_times": {"this_property": ["r²SCAN single point with band energies, 10 runs (20 atoms, 324 k-points, spin-polarised): from 55 s (bands at 178 k-points) to 3.9 min (bands at 320 k-points) on 16 vCPUs, summing to 20 min.", "BoltzTraP2, band interpolation and Boltzmann transport, 4 runs (20 atoms, 22 bands): from 5 s (60 irreducible k-points) to 9 s (920 irreducible k-points) on 4 vCPUs (AMD EPYC), summing to 26 s.", "Together these used 5.5 vCPU-hours."]}}